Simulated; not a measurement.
{"material": "amorphous In₇₉Sn₁₅Zn₆ oxide", "family": "amorphous oxide semiconductors", "design": {"base": "In", "second": "Sn", "second_percent": 15, "third": "Zn", "third_percent": 6, "fourth": null, "fourth_percent": 0}, "nominal_atomic_percent": {"In": 31.04, "O": 60.71, "Sn": 5.89, "Zn": 2.36}, "method": "The learned potential PET-MAD-S 1.6 cooled 6 melts of about 101 atoms (starting temperature 3100 to 3500 K) at 68 to 230 K/ps, with its pressure corrected to DFT's, to 45% of their starting temperature, and then to 300 K in a few ps. r²SCAN+rVV10 then relaxed each glass's atoms and volume at 0 K. Springs kept the hot anions from pairing. So fast a quench leaves more disorder than a real glass has, and the composition may really crystallise or unmix. VASP then calculated the cells in r²SCAN+rVV10 at one k-point, without spin. A cell counts as relaxed if no force is over 0.15 eV/Å. A learned potential proposes how the ions follow a strain or a field, and directions in which it slides are pinned. That can leave one cell's modulus a fifth too high. The moduli are Voigt's averages, an upper bound. Neighbours are counted within 1.32 times the cation's usual distance to its three nearest anions, and their means are over the cations. The mean bond length averages each kind of bond's median. The formation energy is from the elements' crystals and molecules, whose runs had their own cutoff and k-meshes, with no correction. The electrons' responses are plain r²SCAN's. ε∞ is from our DFT code, by perturbation theory on a 3×3×3 mesh, with the cells as VASP had relaxed them. The ions' part of κ is VASP's, with Born charges from a finite field at one k-point. The spectrum is VASP's, of independent electrons on a 3×3×3 mesh, with the empty bands raised by HSE06's shift. Tauc's line is fitted where α is 30,000 to 200,000 per cm, and no gap is given where it ends well below the cells' lowest transitions. The index is at 633 nm, from our DFT code's ε∞, with that spectrum's dispersion.", "check_against_measurements": {"summary": "Against measurements on dense films and bulk glasses of oxides and oxynitrides, this method's mean error, and its root-mean-square error in a change, were: density 1% low and 5% (45 cases); Young's modulus 18% low and 21% (29 cases); index 1% high and 3% (34 cases); dielectric constant κ 3% low and 37% (76 cases); Tauc gap 13% low and 23% (31 cases, and 1 with no value). Over amorphous materials of all sorts, they were 1% high and 2% for 50 bond lengths, and 1% high and 13% for 53 coordination numbers. No formation energy or thermal conductivity was compared. Those cases had ε∞ from VASP's finite field at one k-point, so the index and κ with our DFT code's ε∞ haven't been compared with measurements.", "properties": {"density": {"bar": "met", "least_change_taken_as_resolved": "12%"}, "Young's modulus": {"bar": "missed, with an error in a change of 21% (23% among films), against a bar of 11% and 64% for predicting no change", "least_change_taken_as_resolved": "26%"}, "refractive index": {"bar": "missed, with an error in a change of 4.1% among films, against a bar of 3.5% and 19% for predicting no change", "least_change_taken_as_resolved": "7%"}, "dielectric constant κ": {"bar": "missed, with an error in a change of 37% (45% among films), against a bar of 15% and 90% for predicting no change", "least_change_taken_as_resolved": "57%"}, "mean bond length": {"bar": "missed, with an error in a change of 2.7% among films, against a bar of 2% and 22% for predicting no change", "least_change_taken_as_resolved": "4%"}, "mean coordination number": {"bar": "missed, with an error in a change of 13% (15% among films), against a bar of 10% and 69% for predicting no change", "least_change_taken_as_resolved": "17%"}}}, "density_g_per_cm3": {"mean": 6.895, "standard_error": 0.039, "cells": 6}, "youngs_modulus_gpa": {"mean": 114.008, "standard_error": 5.902, "cells": 6}, "refractive_index": {"mean": 2.232, "standard_error": 0.01, "cells": 4}, "static_dielectric_constant": {"mean": 16.771, "standard_error": 0.675, "cells": 4}, "mean_coordination": {"mean": 5.685, "standard_error": 0.043, "cells": 6}, "mean_bond_length_angstrom": {"mean": 2.147, "standard_error": 0.005, "cells": 6}, "formation_energy_ev_per_atom": {"mean": -1.772, "standard_error": 0.004, "cells": 6}, "reuss_lower_bound_on_youngs_modulus_gpa": 99.513, "neighbours": {"In": {"O": {"number": 5.729, "median_distance_angstrom": 2.169}}, "O": {"In": {"number": 2.927, "median_distance_angstrom": 2.169}, "Sn": {"number": 0.576, "median_distance_angstrom": 2.074}, "Zn": {"number": 0.174, "median_distance_angstrom": 2.005}}, "Sn": {"O": {"number": 5.889, "median_distance_angstrom": 2.074}}, "Zn": {"O": {"number": 4.571, "median_distance_angstrom": 2.005}}}, "notes_on_the_results": {"remarks": ["1 of the 6 melts showed Bragg peaks at first, and ended amorphous only when cooled again, faster.", "HSE06's highest filled and lowest empty levels at Γ, which may be a defect's, lie 1.93, 1.87, 2.08, 1.73 eV apart in the cells. It puts the six levels on each side of the gap 1.09 eV further apart, on average, than r²SCAN does.", "No Tauc gap is given, since the fitted line ends below the cells' lowest transitions.", "The cells' own indices are 2.224, 2.262, 2.217, 2.225, and those cells' mean density is 6.939 g/cm³.", "These cells' mean spectrum absorbs at the index's wavelength (α is about 3,000 cm⁻¹), so that figure is the real part."]}, "run_times": ["r²SCAN response to a field in our DFT code, 4 runs (99 to 102 atoms): 30 to 38 s each on one H100."]}